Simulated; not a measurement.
{"formula": "Na2La2Ti3O10", "space_group": "I4/mmm", "property": "Seebeck coefficient against doping and temperature", "of": {"carriers": "holes"}, "method": {"name": "Boltzmann equation at a constant relaxation time, on HSE06's bands with spin–orbit coupling, as our own script fitted them to its levels and r²SCAN's", "program": "The DFT code and BoltzTraP2 26.3.1", "known_error": "In our only tests with gaps over 1 eV in r²SCAN, on three oxides and TiCoSb, whose gaps reach 2.2 eV, it fell short of all 14 measured coefficients, typically by a third. Our checks add no k-points between the lines that a note describes, so a value can occasionally be off by several times what they show, above all where many bands cross near an edge, as in a supercell."}, "notes": ["Each mass is that of one parabolic band with as many holes and the same conductivity or Seebeck coefficient.", "While one sign of carrier conducts, the coefficient depends on how the relaxation time changes with energy, and not on its length. The second set of values has scattering in proportion to the density of states, which in doped crystals missed measurements by more, nearly always falling short, and sometimes had the wrong sign.", "Doping only moves the Fermi level in the static crystal's bands, which is crude at 10²¹ per cm³. Phonon drag and polarons are left out, and whether the crystal can be so doped or so heated isn't calculated.", "The remaining notes are on the crystal's structure and ground state.", "The gap in r²SCAN is typically 20 to 30% too narrow, by our tests."], "caution": "Some of these results are doubtful; see the notes after them.", "values": {"net_doping_per_cm3": [1e+18, 1e+19, 1e+20, 1e+21], "seebeck_coefficient_microvolt_per_K": {"300 K": [737, 539, 345, 172], "600 K": [823, 624, 426, 231], "900 K": [855, 656, 458, 260]}, "seebeck_coefficient_with_scattering_by_density_of_states_microvolt_per_K": {"300 K": [622, 425, 238, 120], "600 K": [774, 576, 380, 204], "900 K": [830, 632, 434, 242]}, "seebeck_coefficient_by_axis_microvolt_per_K": {"a": {"300 K": [744, 546, 351, 174], "600 K": [825, 626, 428, 232], "900 K": [856, 657, 459, 260]}, "c": {"300 K": [632, 434, 244, 116], "600 K": [755, 557, 361, 178], "900 K": [822, 624, 426, 237]}}, "conductivity_over_relaxation_time_1e18_per_ohm_m_s": {"300 K": [0.0097, 0.097, 0.95, 8.8], "600 K": [0.0086, 0.086, 0.86, 8.4], "900 K": [0.008, 0.08, 0.79, 7.8]}, "conductivity_over_relaxation_time_by_axis_1e18_per_ohm_m_s": {"a": {"300 K": [0.014, 0.14, 1.3, 13], "600 K": [0.013, 0.13, 1.3, 12], "900 K": [0.012, 0.12, 1.2, 11]}, "c": {"300 K": [0.0018, 0.018, 0.16, 0.81], "600 K": [0.00079, 0.0079, 0.077, 0.63], "900 K": [0.00057, 0.0057, 0.057, 0.51]}}, "fermi_level_below_the_valence_band_top_eV": {"300 K": [-0.15, -0.09, -0.02, 0.05], "600 K": [-0.36, -0.24, -0.12, 0.01], "900 K": [-0.59, -0.41, -0.23, -0.04]}, "conductivity_mass_in_electron_masses": {"300 K": [2.9, 2.9, 3.0, 3.2], "600 K": [3.3, 3.3, 3.3, 3.3], "900 K": [3.5, 3.5, 3.5, 3.6]}, "seebeck_mass_in_electron_masses": {"300 K": [6.6, 6.6, 6.8, 7.5], "600 K": [6.4, 6.4, 6.4, 6.2], "900 K": [5.5, 5.5, 5.5, 5.3]}, "highest_power_factor_over_relaxation_time_1e10_W_per_m_K2_s": {"300 K": 26, "600 K": 45, "900 K": 53}, "doping_at_that_power_factor_per_cm3": {"300 K": 1e+21, "600 K": 1e+21, "900 K": 1e+21}, "seebeck_coefficient_at_that_power_factor_microvolt_per_K": {"300 K": 172, "600 K": 231, "900 K": 260}, "gap_of_these_bands_eV": 3.65}, "structure": {"cell": {"a": 3.843, "c": 28.59}, "sites": [["Na", "4e", 0, 0, 0.2886], ["La", "4e", 0, 0, 0.4246], ["Ti", "2a", 0, 0, 0], ["Ti", "4e", 0, 0, 0.1485], ["O", "4c", 0, 0.5, 0], ["O", "4e", 0, 0, 0.0674], ["O", "4e", 0, 0, 0.2092], ["O", "8g", 0, 0.5, 0.134]], "relaxed_in": "r²SCAN", "starting_structure": "a measured one from the Crystallography Open Database"}, "ground_state": {"method": "r²SCAN", "program": "dft", "energy_above_hull_meV_per_atom": 6, "magnetic_order": "none"}, "notes_on_the_results": {"notes": ["The bands are r²SCAN's, corrected by a fit to HSE06's own levels at 48 k-points. Near the edges the fit misses a point that is left out of it by about 8 meV, on average.", "The bands have a gap of 3.65 eV, against a gap of 2.59 eV in r²SCAN with spin–orbit coupling. HSE06 places f bands only roughly, so these results would be unreliable if the narrow f bands of La lay near a band edge, which this calculation doesn't tell.", "The sums count the calculated bands' states within 1.2 eV of the band edges, with BoltzTraP2's limit on the Fermi function's argument (fd._FD_XMAX) set to 60. For the second set, our script finds the mean squared velocity at each energy in bins of 0.005 meV, on up to eight randomly shifted k-meshes.", "BoltzTraP2 interpolated the bands from 438 k-points that symmetry leaves distinct, and misses further points near the edges by about 1 meV. The crystal's lattice planes lie up to 14.3 Å apart, so each k-point near a band edge was put on a line of 16 across the zone, at right angles to those planes. As a check, the sums were repeated with lines of half as many, and with a Fourier series that is smoother from one line to the next, each time with other random shifts. That changes the given tables of Seebeck coefficients and conductivities by 4% or less, with a coefficient's size taken as at least 86 μV/K and at most 500.", "The values without an axis are for grains of all orientations side by side. It can conduct under 5% as well along c as it does at best, so the coefficient there is of little use.", "The highest power factor is sought among the dopings of 10¹⁷ to 10²¹ per cm³ that give the coefficient the carriers' own sign, and leave the Fermi level within 0.5 eV of the gap. At 300, 600 and 900 K it is still rising at one of those limits."]}, "run_times": {"this_property": ["r²SCAN+SOC single point with band energies, 6 runs (17 atoms, 49 k-points): from 5 s (bands at 6 k-points) to 31 s (bands at 101 k-points) on 16 vCPUs, summing to 1.7 min.", "Gaussian-process model of a hybrid's correction to the bands, 4 runs: 2 s each on 4 vCPUs, summing to 8 s.", "HSE06+SOC single point with band energies, 3 runs (17 atoms, 25 k-points, light settings): from 1.9 min (bands at 12 k-points) to 4.4 min (bands at 18 k-points) on 16 vCPUs (Intel Xeon), summing to 9.2 min.", "r²SCAN+SOC single point with band energies, 3 runs (17 atoms, 49 k-points): from 30 s to 75 s (both of those: bands at 104 k-points) on 16 vCPUs (Intel Xeon), summing to 2.3 min.", "BoltzTraP2, band interpolation and Boltzmann transport, 3 runs (17 atoms, 16 bands): from 22 s (241 irreducible k-points) to 35 s (438 irreducible k-points) on 4 vCPUs (AMD EPYC), summing to 88 s.", "Together these used 3.6 vCPU-hours."]}}